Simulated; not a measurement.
{"what": "The passage of one Bi atom through monolayer 1H-MoS₂ with two S vacancies, one in each face and as close as they can be.", "series": ["Metals through monolayer 1H-MoS₂ with two S vacancies, one in each face and as close as they can be (the metal changes)", "Bi through openings in monolayer 1H-MoS₂ (the opening changes)", "Bi through sheets with two chalcogen vacancies, one in each face and as close as they can be (the sheet changes)"], "method": "Plane-wave PAW DFT in our DFT code, with a smooth cutoff about 450 eV, Gaussian smearing of 0.01 eV, a dipole correction and a search for lower electronic states at each minimum and top. Structures, and every value that names no other method, are from r²SCAN+rVV10 on Γ alone, at its own lattice constant. The values of HSE06+rVV10, rev-vdW-DF2, RPBE are single points at those structures, and not their own minima or saddles. HSE06's rVV10 has our DFT code's own fitted damping. RPBE has no dispersion. Each value under energies includes the change that r²SCAN+rVV10 gave on a Γ-centred 3×3 k-mesh. The periodic cell is neutral, with one guest, and the sheet free-standing, with no substrate, metal film or field. Energies are static, with no zero-point or thermal terms, and with collinear spin and no spin–orbit coupling.", "search": "The learned potential PET-MAD-S 1.6 proposed the structures: it dropped the atom on up to ten spots of each face (or of one, where they're alike) and put it at 16 random places in the sheet, all within 2.4 Å of the defect's middle, and relaxed 7 ways through, of which 2 had their minima relaxed in DFT. The minima and tops given here were then relaxed in r²SCAN+rVV10, with every atom free and the cell fixed, the tops by a climbing elastic band. The atom was also dropped into the widest channel in r²SCAN+rVV10 itself. The path is the lowest over all those hops, which may be joined through copies by symmetry. Hops that looked far lower than the highest weren't climbed. No path was tried on which the atom stays behind in place of one of the sheet's, so a lower route may exist.", "lab_check": "The barriers are unchecked, as we found no measured one for a metal's passage through a known opening. Against related measurements, mostly on supported sheets or bulk crystals, r²SCAN+rVV10 missed two of our marks. Taking a top under the free atom's energy plus 0.3 eV as passable, it gave 4 of 5 reported outcomes (3 of them inferred with DFT's help), but not the only one that was blocked, Au at bilayer silica. For K on graphene it gave a binding 46% (0.46 eV) stronger, and a height just over 7% lower, than those on graphite, against marks of 25% and 7%. It met our marks on 6 bond lengths in graphene's holes (1.2% off on average; 4 are EXAFS fits of N-doped carbon powders) and on adatoms' sites and magnetism (5 of 6 right, but not Co's site).", "known_errors": "The search can miss a lower path or minimum. A second one, with other random starts and twice the effort, moved 5 of 58 random cases' barriers by over 0.1 eV: one down by 0.4 eV (53%), and four up by 8 to 14%. Another learned potential led DFT to a barrier over 0.1 eV lower in 2 of 27 (by 4 to 5%), and to such a deeper minimum in 1 of 28 (by 7% of its binding). Cells about twice as large moved 10 barriers by 0.05 eV on average (1.5% of their mean, but 45% of the smallest), and their binding energies by up to 7%, though the cases that depend most on the k-mesh weren't among them. In 4 cases VASP, on the same structures, differed by up to 0.02 eV in the barrier (at most 8%) and up to 0.13 eV in the binding energy (29% of that one).", "definitions": "A minimum counts if the guest has pulled none of the sheet's atoms from its place and lies within 3.2 Å of the defect's axis, or else only where no other was found. A landing is the lowest such one that an atom dropped from that side relaxed into, which can lie within the sheet, or at which the proposed paths stopped at over 2.1 Å from the middle on that side, if the way from there has the same top. A barrier is the path's top over that landing, so it leaves out the energy to get away again afterwards. The binding energy is the free atom's and the empty sheet's, less that of the deepest minimum that counts, which needn't lie on the path. A height is over the sheet's middle plane, as that lies about the atom. The solid metal is rhombohedral Bi.", "empty_sheet": {"cell": "Mo27S52", "unstrained_lattice_constant_A": 3.172, "faces_are_alike": true, "widest_straight_channel_radius_to_the_nuclei_A": 1.73, "cell_moment_muB": {"r²SCAN+rVV10": 0.0, "HSE06+rVV10": 0.0, "rev-vdW-DF2": 0.0, "RPBE": 0.0}, "highest_filled_and_lowest_empty_level_from_the_upper_vacuum_eV": {"r²SCAN+rVV10": [-6.07, -4.88], "HSE06+rVV10": [-6.38, -4.7]}, "about": "This is the lowest form that was found from starts near the plain cut. One whose atoms have hopped to other sites could be lower.", "largest_move_as_the_opening_relaxed_A": 0.18}, "free_atom_moment_muB": {"r²SCAN+rVV10": 3.0, "HSE06+rVV10": 3.0, "rev-vdW-DF2": 3.0, "RPBE": 3.0}, "energies": {"barrier_from_above_eV": {"r²SCAN+rVV10": 4.42, "HSE06+rVV10": 3.71, "rev-vdW-DF2": 4.52, "RPBE": 4.92}, "binding_energy_eV": {"r²SCAN+rVV10": 2.57, "HSE06+rVV10": 3.11, "rev-vdW-DF2": 2.79, "RPBE": 1.77}, "top_over_the_free_atom_eV": {"r²SCAN+rVV10": 1.86, "HSE06+rVV10": 0.6, "rev-vdW-DF2": 1.73, "RPBE": 3.15}, "deepest_minimum_over_the_solid_metal_eV": {"r²SCAN+rVV10": -0.02}, "top_over_the_solid_metal_eV": {"r²SCAN+rVV10": 4.4}, "deepest_minimum_over_an_adatom_on_the_perfect_sheet_eV": {"r²SCAN+rVV10": -2.24, "HSE06+rVV10": -2.74, "rev-vdW-DF2": -2.39, "RPBE": -1.82}, "top_over_an_adatom_on_the_perfect_sheet_eV": {"r²SCAN+rVV10": 2.18, "HSE06+rVV10": 0.97, "rev-vdW-DF2": 2.14, "RPBE": 3.09}}, "agreement": {"barrier_from_above": "The 4 functionals span 1.21 eV (27% of r²SCAN+rVV10's value), and agree on the sign.", "binding_energy": "The 4 functionals span 1.34 eV (52% of r²SCAN+rVV10's value), and agree on the sign.", "top_over_the_free_atom": "The 4 functionals span 2.55 eV (137% of r²SCAN+rVV10's value), and agree on the sign."}, "rates": {"about": "log₁₀ of the passages a second of an atom at the upper landing, by Arrhenius's law with an assumed, and not calculated, attempt frequency of 10¹³ per second. It leaves out getting away on the far side, and the atom's leaving by easier ways.", "at_100_C": {"r²SCAN+rVV10": -46.7, "HSE06+rVV10": -37.1, "rev-vdW-DF2": -48.0, "RPBE": -53.4, "spread_in_decades": 16.3}, "at_400_C": {"r²SCAN+rVV10": -20.1, "HSE06+rVV10": -14.8, "rev-vdW-DF2": -20.8, "RPBE": -23.8, "spread_in_decades": 9.1}}, "landing_from_above": {"height_A": 2.28, "nearest_neighbours_A": {"Mo": [2.85, 2.86, 2.86]}, "guest_hirshfeld_moment_muB": 0.27, "guest_bader_charge_e": 0.33, "largest_move_of_a_sheet_atom_A": 0.19, "cell_moment_muB": {"r²SCAN+rVV10": 1.0, "HSE06+rVV10": 1.0, "rev-vdW-DF2": 1.0, "RPBE": 1.0}, "highest_filled_and_lowest_empty_level_from_the_upper_vacuum_eV": {"r²SCAN+rVV10": [-5.66, -5.29], "HSE06+rVV10": [-5.93, -5.19]}}, "top_of_the_path": {"height_A": 0.0, "nearest_neighbours_A": {"Mo": [2.55, 2.55, 2.59]}, "guest_hirshfeld_moment_muB": 0.01, "guest_bader_charge_e": -0.04, "sheet_bonds_made": ["Mo–S from 4.14 to 2.55 Å", "Mo–S from 4.14 to 2.55 Å"], "largest_move_of_a_sheet_atom_A": 1.62, "cell_moment_muB": {"r²SCAN+rVV10": 1.0, "HSE06+rVV10": 1.0, "rev-vdW-DF2": 1.0, "RPBE": 1.0}, "highest_filled_and_lowest_empty_level_from_the_upper_vacuum_eV": {"r²SCAN+rVV10": [-5.47, -5.17], "HSE06+rVV10": [-5.9, -5.0]}, "energy_of_bending_the_sheet_alone_eV": 5.21}, "path": {"about": "From above to below, in r²SCAN+rVV10, without the finer mesh. Energies count from the landing from above, and the images' include the smearing's entropy.", "steps": [{"minimum_eV": 0.0, "height_A": 2.28, "nearest_neighbours_A": {"Mo": [2.85, 2.86, 2.86]}}, {"hop": "climbed", "top_eV": 4.37, "images_height_A": [2.28, 1.95, 1.56, 0.69, 0.0, -0.71, -1.54, -2.01, -2.28], "images_eV": [0.0, 1.17, 3.45, 4.12, 4.37, 4.11, 3.47, 1.25, 0.0], "images_cell_moment_muB": [1.0, 1.0, 1.0, 1.0, 1.0, 1.0, 1.0, 1.0, 1.0]}, {"minimum_eV": 0.0, "height_A": -2.28, "nearest_neighbours_A": {"Mo": [2.85, 2.86, 2.86]}}], "crosses_this_far_from_the_axis_A": 0.7, "higher_paths_tops_eV": [5.64]}, "structures": {"about": "Cartesian positions in Å, from r²SCAN+rVV10, of the guest and of 24 of the sheet's atoms about its way.", "cell": [[14.276, 8.242, 0.0], [-14.276, 8.242, 0.0], [0.0, 0.0, 17.0]], "empty": ["Mo 3.12 -1.80 0.00", "Mo 1.43 0.82 0.00", "S 3.05 0.02 1.55", "S 3.05 0.02 -1.55", "Mo 4.71 0.92 0.00", "Mo -1.43 0.82 0.00", "Mo -3.15 3.62 0.00", "S -1.54 2.63 1.55", "S -1.54 2.63 -1.55", "Mo 0.00 3.60 0.00", "S 1.54 2.63 1.55", "S 1.54 2.63 -1.55", "Mo 3.15 3.62 0.00", "Mo -1.56 -4.54 0.00", "Mo -3.12 -1.80 0.00", "S -1.51 -2.65 1.55", "S -1.51 -2.65 -1.55", "Mo 1.56 -4.54 0.00", "Mo 0.00 -1.65 0.00", "S 1.51 -2.65 1.55", "S 1.51 -2.65 -1.55", "Mo -4.71 0.92 0.00", "S -3.05 0.02 1.55", "S -3.05 0.02 -1.55"], "landing_from_above": ["Bi 0.03 0.02 2.33", "Mo 3.14 -1.80 0.04", "Mo 1.57 0.90 0.09", "S 3.19 0.03 1.61", "S 3.09 0.00 -1.51", "Mo 4.76 0.92 -0.01", "Mo -1.53 0.82 0.07", "Mo -3.16 3.63 0.00", "S -1.57 2.69 1.59", "S -1.52 2.64 -1.51", "Mo 0.01 3.62 0.04", "S 1.62 2.74 1.61", "S 1.55 2.67 -1.51", "Mo 3.18 3.66 -0.01", "Mo -1.58 -4.57 -0.01", "Mo -3.16 -1.82 0.03", "S -1.58 -2.75 1.59", "S -1.55 -2.67 -1.53", "Mo 1.56 -4.55 0.00", "Mo -0.05 -1.73 0.07", "S 1.54 -2.70 1.59", "S 1.52 -2.63 -1.51", "Mo -4.75 0.91 -0.01", "S -3.17 0.00 1.59", "S -3.09 -0.01 -1.53"], "top_of_the_path": ["Bi 0.59 0.34 0.01", "Mo 3.19 -1.96 0.00", "Mo 2.83 1.63 0.00", "S 3.36 -0.12 1.58", "S 3.36 -0.12 -1.58", "Mo 5.08 0.65 0.00", "Mo -1.87 1.01 0.00", "Mo -3.21 3.68 0.00", "S -1.64 2.79 1.58", "S -1.64 2.78 -1.58", "Mo -0.10 3.74 0.00", "S 1.58 2.97 1.58", "S 1.58 2.97 -1.58", "Mo 3.11 4.08 0.00", "Mo -1.68 -4.61 0.00", "Mo -3.20 -1.84 0.00", "S -1.66 -2.80 1.59", "S -1.65 -2.80 -1.59", "Mo 1.58 -4.62 0.00", "Mo -0.06 -2.13 0.00", "S 1.59 -2.82 1.58", "S 1.59 -2.81 -1.58", "Mo -4.84 0.85 0.00", "S -3.25 -0.03 1.59", "S -3.25 -0.03 -1.59"]}, "run_times": ["relaxation with r²SCAN+rVV10 in our DFT code (3 atoms): 6 s on 8 vCPUs (AMD EPYC).", "starting structures, relaxed by the learned potential PET-MAD-S 1.6 (79 atoms): 47 s on 4 vCPUs (AMD EPYC).", "r²SCAN+rVV10 relaxations in our DFT code, with searches for lower electronic states, 17 runs (79 to 80 atoms): 88 to 268 s each on 16 vCPUs (AMD EPYC, Intel Xeon).", "a search for resting places and paths, by the learned potential PET-MAD-S 1.6 (80 atoms): 1,181 s on 8 vCPUs (AMD EPYC).", "r²SCAN+rVV10 climbing elastic band in our DFT code, with a search for lower electronic states at its top, 2 runs (80 atoms): 1,861 to 1,990 s each on 16 vCPUs (AMD EPYC).", "single points in our DFT code, with searches for lower electronic states, by r²SCAN+rVV10, rev-vdW-DF2, RPBE, 4 runs (1 to 80 atoms): 51 to 861 s each on 16 vCPUs (AMD EPYC, Intel Xeon).", "HSE06+rVV10 single point in our DFT code, started from r²SCAN+rVV10's, with searches for lower electronic states, 3 runs (1 to 80 atoms): 17 to 52 s each on one H200.", "single points in our DFT code, with searches for lower electronic states, by r²SCAN+rVV10 (79 atoms): 725 s on 16 vCPUs (AMD EPYC).", "HSE06+rVV10 single point in our DFT code, started from r²SCAN+rVV10's, with searches for lower electronic states (79 atoms): 34 s on one H100.", "r²SCAN+rVV10 relaxation of the solid metal in our DFT code (2 atoms): 22 s on 8 vCPUs (AMD EPYC)."]}